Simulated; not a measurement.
{"formula": "Ho2Zn(SO4)2(TeO3)2", "space_group": "P-1", "property": "effective masses", "method": {"name": "r²SCAN without spin–orbit coupling or phonons, as the bare bands' conductivity masses, averaged over each edge's carriers at 300 K", "program": "Our DFT code and BoltzTraP2 26.3.1"}, "notes": ["A carrier's mass is the harmonic mean over directions.", "The distance to the next band is the least at one k-point, among the states within 0.1 eV of the edge.", "Spin–orbit coupling on its heavy atoms can change the masses markedly.", "Real 4f levels, which are left out, can lie within the gap, and then take the place of a band edge.", "Coordinates of k are in the reciprocal axes of the conventional cell.", "The remaining notes are on the crystal's structure and ground state.", "Ho is calculated as trivalent, with its 4f electrons held in the core, so their moment and levels are left out. Its PAW file is pslibrary's, regenerated with an added f projector that was set by agreement with VASP.", "The gap in r²SCAN is usually too narrow, but the 4f levels that are left out, above all Pr's and Tb's, can really lie inside a wide gap, and make the real one narrower still.", "The ground state's values with spin–orbit coupling are our DFT code's without it, plus the changes that VASP finds in r²SCAN, since our DFT code can't add it with our PAW files that hold 4f electrons in the core."], "caution": "Some of these results are doubtful; see the notes after them.", "values": {"electron_mass_mₑ": 2.7, "electron_masses_by_direction_mₑ": {"at 5° from [11−1]": 1.2, "at 24° from [1−11]": 4.6, "at 4° from [1−1−1]": 14}, "electron_density_of_states_mass_mₑ": 3.6, "effective_density_of_conduction_states_at_300_K_per_cm3": 1.7e+20, "conduction_bottom_at": "zone-boundary point k = (0.5, −0.5, 0)", "distance_to_the_next_conduction_band_eV": 0.31, "hole_mass_mₑ": 5.1, "hole_masses_by_direction_mₑ": {"at 3° from a": 1.9, "at 15° from c": 37, "at 2° from the normal to the ac plane": 46}, "hole_density_of_states_mass_mₑ": 7.1, "effective_density_of_valence_states_at_300_K_per_cm3": 4.7e+20, "valence_top_at": "zone-boundary point k = (0, 0, 0.5)", "distance_to_the_next_valence_band_eV": 0.37}, "structure": {"cell": {"a": 5.232, "b": 7.776, "c": 8.055, "alpha": 64.27, "beta": 73.24, "gamma": 85.44}, "sites": [["Ho", "2i", 0.0775, 0.2518, 0.5177], ["Zn", "1a", 0, 0, 0], ["Te", "2i", 0.4847, 0.7255, 0.1625], ["S", "2i", 0.2408, 0.7538, 0.7483], ["O", "2i", 0.1092, 0.5913, 0.751], ["O", "2i", 0.1336, 0.77, 0.9304], ["O", "2i", 0.1785, 0.9249, 0.5865], ["O", "2i", 0.2479, 0.5593, 0.3958], ["O", "2i", 0.2487, 0.923, 0.1686], ["O", "2i", 0.2783, 0.1943, 0.7459], ["O", "2i", 0.4686, 0.2672, 0.2871]], "relaxed_in": "r²SCAN", "starting_structure": "a calculated one from the Materials Project"}, "ground_state": {"method": "r²SCAN", "program": "our DFT code", "energy_above_hull_meV_per_atom": 0, "magnetic_order_without_4f_moments": "none"}, "notes_on_the_results": {"on_the_method": {"known_error": "We have no test on bands as narrow as its holes', whose masses depend strongly on the functional, and whose real carriers often hop as small polarons."}}, "run_times": {"this_property": ["Our DFT code, r²SCAN single point with band energies, 5 runs (21 atoms, 45 k-points): from 14 s (bands at 101 k-points) to 22 s (bands at 307 k-points) on 16 vCPUs (AMD EPYC), summing to 90 s.", "BoltzTraP2, band interpolation and Boltzmann transport (21 atoms, 5 bands, 634 irreducible k-points): 9 s on 4 vCPUs (AMD EPYC).", "Together these used 25 vCPU-minutes."]}}